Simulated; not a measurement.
{"formula": "HfO2", "space_group": "Pbca", "property": "point defect", "of": {"defect": "Zr on Hf's site"}, "method": {"name": "r²SCAN supercell at one k-point, searched from several starting structures in PBEsol, relaxed in VASP, given its energies by single points in our DFT code, corrected for its size, and set against HSE06's band edges, with VASP's changes of energy in a larger supercell of 192 atoms", "program": "VASP 6.6.1 for the supercells' structures, with our DFT code for their energies, our DFT code for the band edges and the permittivity, and pydefect 0.10.1 for the correction", "known_error": "This sort of defect wasn't checked systematically, but donors' levels deeper than 0.1 eV were 0.4 eV from measured ones on average, and anion vacancies' 0.6 eV; formation energies were 0.5 eV off for Schottky and Frenkel pairs, nearly all in halides, and a like calculation of neutral oxygen vacancies was 0.8 eV off; those tests had no larger supercell. All those tests but the oxygen vacancies' had VASP's energies for the supercells, and not our DFT code's. The cells weren't relaxed again in our DFT code, which would usually change the energies only slightly."}, "notes": ["Charges from +2 to −2 were calculated, in a supercell of 96 atoms whose images lie 10.5 Å apart. There, at one mean-value k-point, away from Γ, VASP relaxed 42 defect structures with PBEsol, and then, with r²SCAN, the best at each charge that the defect held. A relaxation stops, often at its first step in the second functional, once it is predicted to gain under 4 meV more in the first or 8 meV in the second, and that gain is counted. One that runs out of steps may have up to 50 meV left. The size correction (after Kumagai and Oba) uses a static permittivity of 19 to 23 by axis.", "Where Zr has a partly filled d or f shell, its levels are less sure, since r²SCAN misplaces such a shell.", "O₂ is taken as no richer than at 1000 K and 1 bar, and all else is at 0 K.", "The remaining notes are on the crystal's structure and ground state.", "The measured crystal that matches it was made under high pressure, and may be only metastable at normal pressure.", "A real form can lie above another if it is made at high pressure or temperature. DFT can also misrank two forms, as r²SCAN puts rutile above anatase, and hcp Co above bcc.", "The gap in r²SCAN is typically 20 to 30% too narrow, by our tests."], "caution": "Some of these results are doubtful; see the notes after them.", "structure": {"cell": {"a": 5.063, "b": 10.012, "c": 5.23}, "sites": [["Hf", "8c", 0.2453, 0.1155, 0.0351], ["O", "8c", 0.0023, 0.0229, 0.7385], ["O", "8c", 0.1275, 0.7102, 0.3742]], "relaxed_in": "r²SCAN", "starting_structure": "a measured one from the Crystallography Open Database"}, "values": {"host_band_gap_eV": 5.97, "stable_charges": [0], "further_charges_may_be_stable": true, "transition_levels": [], "formation_energy_with_fermi_level_at_valence_band_top_eV": {"0": 0.05, "-1": 6.04, "-2": 12.3}, "formation_energy_with_fermi_level_in_mid_gap_eV": 0.05, "growth_for_these_energies": {"favours_the_defect": "most", "chemical_potentials_from_elements_at_0_K_eV": {"Zr": -0.4, "Hf": -0.53}, "in_equilibrium_with": ["solid ZrO₂ from the Materials Project"]}}, "ground_state": {"method": "r²SCAN", "program": "our DFT code", "energy_above_hull_meV_per_atom": 15, "magnetic_order": "none"}, "notes_on_the_results": {"notes": ["Aligned by the mean electrostatic potential, HSE06's valence-band top lies 0.72 eV below r²SCAN's, and its conduction-band bottom 0.46 eV above r²SCAN's, whose gap is 4.79 eV with the supercell's settings. These values leave out spin–orbit coupling, which hardly changes the ground state's gap. Unless it is said below, a deep level stays put while those edges move, so its depth changes by that edge's shift.", "The formation energies and levels are from single points in our DFT code with r²SCAN, at the same k-point, on the structures that VASP relaxed: the perfect cell's and the defect's at charges of +2, 0, −1 and −2, and also as the trapped hole distorts it. The elements' energies are our DFT code's too, as the chemical potentials are. The structures, the spins, the orbitals that decide which states count, the changes in the larger supercell and the relaxation that follows a capture are VASP's. So are r²SCAN's own gap and band edges above, and the energy by which the perfect crystal traps a carrier, which therefore compares only roughly with the energies here.", "With r²SCAN, VASP also relaxed the states that are stable or nearly so in a larger supercell, of 192 atoms whose images lie 14.2 Å apart, and corrected them likewise. That changed their energies by 0.00 eV at +2, +0.02 eV at +1 with the hole trapped, 0.00 eV at 0 and −0.05 eV at −1. The results include those changes, while the structures, the relaxation that follows a capture and any other state's energy are the first cell's. Counting from the valence-band top, the first cell alone gave (+2/+1) unsettled at 0.42 eV; (+1/0) at 0.61 eV. Not all of that is settled.", "The charges' crossing (+2/0) lies 0.52 eV above the valence-band top. No negative state was found to be stable in the gap (though the crossing (0/−1) lies only 0.03 eV inside the conduction band).", "At a charge of 0, it has 7 O at 2.05 to 2.23 Å, where Hf had 7 O at 2.04 to 2.21 Å. At a charge of +2, it has 7 O at 2.07 to 2.26 Å, where Hf had 7 O at 2.04 to 2.21 Å, and lies 0.3 Å off the site, and one O atom has moved 0.9 Å off its site. At a charge of +1 the defect has the localised hole. 68% of its orbital is on one O, with 8% on another O nearby. The first O's 2 bonds to Hf, of 2.04 to 2.16 Å, lengthen by 0.10 Å, and its bond to Zr, of 2.13 Å, lengthens by 0.15 Å.", "The following capture's numbers are only for information, and aren't settled, since the energy of one of its two charges isn't. At a charge of +1 the defect can capture an electron from the conduction-band bottom, which frees 5.38 eV. The atoms then move, by 2.9 amu^½ Å in mass-weighted distance, and give 1.08 eV to phonons, so the emission peaks at 4.30 eV. Of that relaxation, 0.30 eV is the correction for the cell's size, mostly for the ions' polarisation beyond it. The motion and its forces are only those within the cell. By the forces that set off that motion, the phonons' mean energy is 50 meV, and so the Huang–Rhys factor is 22. That makes the band 0.55 eV wide at half its height in the cold, and 0.63 eV at 300 K. The two states' parabolas cross 4.3 eV up, which is the classical barrier to capture without light. Any error in HSE06's gap passes into these energies.", "A hole traps itself beside it by 0.59 eV, and in the perfect crystal by 0.63 eV, both by VASP, so the defect hardly binds it, and the energy and levels at a charge of +1 aren't counted. Whether a charge more positive than 0 is stable isn't known, since that turns on an energy that this method can't give.", "These numbers aren't settled, and are only for information. With the Fermi level at the valence-band top, the formation energy came out at −0.99 eV at a charge of +2 and −0.55 eV at +1. A localised carrier's energy is from an orbital of the distorted cell without it, and moves with its band edge from r²SCAN to HSE06. Counted from the valence-band top, the runs put the level (+2/+1) at 0.44 eV and the level (+1/0) at 0.59 eV.", "At a charge of −1 and −2, where it isn't stable, the last carriers may be the band's own, which only so small a cell holds near the defect. An electron that might trap itself beside it wasn't sought. This Zr has no valence electron left to give once the defect's charge is 0, so at +2 the further holes are on the host's atoms, some of which may have formed a new bond. Only the nearest neighbours are listed, so longer bonds may be left out. HSE06 often makes so wide a gap too narrow, by a few tenths of an eV or, in the widest, by over 2 eV, so levels may lie further from one edge or both than is given, and one just inside the true gap may be missed. The edges' error also passes into the formation energies of charged states, and of those with a shallow or localised carrier.", "The remaining notes are on the crystal's structure and ground state.", "The crystal lies 15 meV per atom above another structure of this formula, a measured one (COD 1528988) in space group P2_1/c."]}, "run_times": {"this_property": ["Our DFT code, r²SCAN single point, 7 runs: from 27 s (24 atoms, 48 k-points) to 1.9 min (96 atoms, 1 k-point) on 4 vCPUs, summing to 7.2 min.", "Our DFT code, HSE06 single point with band energies (24 atoms, 18 k-points, bands at 8 k-points): 4.3 min on 16 vCPUs (Intel Xeon).", "Our DFT code, r²SCAN single point with band energies, 2 runs (24 atoms, 64 k-points): 20 s (bands at 4 k-points) and 28 s (bands at 14 k-points) on 4 vCPUs.", "Our DFT code, r²SCAN DFPT Γ-point phonons, permittivity and Born charges with their ground state (24 atoms, 48 k-points, further k-points of its own for the field's response): 2.5 min on 4 vCPUs (AMD EPYC 9R05).", "pydefect, finite-size charge corrections, 54 runs: 2 to 5 s each on 4 vCPUs, summing to 2.6 min.", "Its runs, timed or not, include those on the perfect crystal, and any on an element, but not those behind its hull of competing phases."]}}